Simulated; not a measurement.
{"formula": "NiTcO2", "space_group": "C2/m", "property": "relaxed structure and formation energy", "method": {"name": "r²SCAN+U (U = 2.4 eV on Ni)", "program": "dft", "known_error": "On oxides and halides with a U in our tests, it missed measured formation enthalpies by 0.03 eV per atom and volumes by 1% on average. Its competing phases and elements may have used any of our builds. Put on one zero, their energies agreed within 0.13 meV per atom in nine of ten, but about one magnetic run in fifty ended in another state."}, "notes": ["A learned potential took the relaxation's first steps, and DFT finished it. No distortion of lower symmetry was looked for, except any that an order of spins or orbitals brings, so the crystal may be unstable against one.", "The hull is built from a list of measured and predicted phases of these elements, in the same method. Most of those were relaxed by a learned potential and then loosely by DFT, which in a few left the potential's cell as it was.", "The energies of the metals with a U, and of O₂, F₂ and Cl₂, each have a shift that is fitted to measured formation enthalpies.", "The density takes Tc's mass number as 98.", "The states at the Fermi level are averaged over about 0.1 eV.", "A label such as O1 counts that element's sites, in the structure's order.", "The formation energy is relative to Ni's fitted energy, hcp Tc and O₂'s fitted energy.", "Our list of phases has no other structure of this formula, so none was compared.", "Technetium has no stable isotope, so this crystal is radioactive.", "r²SCAN+U can choose the wrong magnetic order, or give one to a crystal that really has none."], "caution": "Some of these results are doubtful; see the notes after them.", "structure": {"cell": {"a": 5.429, "b": 11.396, "c": 3.757, "beta": 130.21}, "sites": [["Ni", "4e", 0.25, 0.25, 0], ["Tc", "4i", 0.1742, 0, 0.3893], ["O", "4h", 0, 0.1368, 0.5], ["O", "4h", 0, 0.3833, 0.5]], "relaxed_in": "r²SCAN+U (U = 2.4 eV on Ni)", "before_relaxation": {"source": "a calculated one from the Alexandria database", "space_group": "C2/m", "cell": {"a": 5.504, "b": 11.487, "c": 3.813, "beta": 130.37}, "sites": [["Ni", "4e", 0.25, 0.25, 0], ["Tc", "4i", 0.1763, 0, 0.3933], ["O", "4h", 0, 0.1366, 0.5], ["O", "4h", 0, 0.3838, 0.5]]}}, "values": {"formation_energy_eV_per_atom": -1.118, "energy_above_hull_meV_per_atom": 208, "band_gap_eV": 0.0, "states_at_fermi_level_per_eV_per_atom": 0.21, "unenhanced_sommerfeld_coefficient_mJ_per_K2_per_mol_of_atoms": 0.49, "density_g_per_cm3": 7.06, "volume_Å3_per_atom": 11.1, "magnetic_order": "ferromagnetic", "kind_of_order_is_decided_in_this_method": true, "net_moment_μB_per_formula_unit": 1.09, "dimensions_of_bonding": 3, "is_polar": false, "nearest_neighbours_Å": {"Ni–O": 1.93, "Tc–O": 2.0}, "neighbours": {"Ni": "4 O (2 at 1.93 and 2 at 2.09 Å) and 2 Ni at 2.71 Å [NiO₄ square]", "Tc": "4 O (2 at 2.00 and 2 at 2.03 Å) and 2 Tc at 2.23 and 2.51 Å [TcO₄, all to one side, with angles of 82, 85, 102 and 159°]", "O1": "2 Ni at 1.93 Å and 2 Tc at 2.00 Å", "O2": "2 Tc at 2.03 Å and 2 Ni at 2.09 Å"}, "shortest_distances_of_other_pairs_Å": {"Ni–Tc": 3.35}, "lowest_mixture_of_other_formulas": [{"formula": "TcO2", "space_group": "Pbcn", "share_of_atoms": 0.75, "formation_energy_eV_per_atom": -1.768, "structure_is_by_analogy": true}, {"formula": "Ni", "share_of_atoms": 0.25}], "energy_above_that_mixture_meV_per_atom": 208}, "notes_on_the_results": {"notes": ["Through its 4 O, Ni shares edges with 2 Ni, and corners with 8 Tc. Through its 4 O, Tc shares edges with 2 Tc, and corners with 8 Ni.", "The lowest calculated mixture of competing phases rests on the fitted energy of Ni, with which that metal's compounds are usually off by 0.1 eV for each of its atoms, and seldom by over 0.3. Alloys and other metal-rich compounds of Ni are left out in r²SCAN+U, and one of them might lower the mixture.", "Occupations of the d shells' natural orbitals, out of 1 for each spin, with U = 2.4 eV on Ni: Ni, majority 0.99 × 3, 0.98, 0.95 and minority 0.99 × 2, 0.98, 0.56, 0.14.", "The electrons with a U may settle in several states, and this is the lowest that a search found in this cell.", "Its electrons could fill whole bands, but these overlap the next by at least 1.36 eV.", "The crystal comes out as a metal with its U, which suits insulators: a U favours moments, and an order of charges or orbitals that would open a gap can be missed."]}, "run_times": {"relaxation_and_ground_state": ["The learned potential PET-OMat, first guess at the structure, which DFT may not use (8 atoms): 10 s on 4 vCPUs (AMD EPYC).", "r²SCAN+U single point, 14 runs (8 atoms): from 5 s (60 k-points, spin-polarised, light settings) to 11 s (288 k-points, spin-polarised, light settings) on 4 vCPUs (AMD EPYC), summing to 1.8 min.", "r²SCAN+U single point, 9 runs (spin-polarised): from 7 s (16 atoms, 120 k-points, light settings) to 3.7 min (32 atoms, 320 k-points) on 16 vCPUs, summing to 6.7 min.", "r²SCAN+U search for the lowest filling of the orbitals, 2 runs (8 atoms, 32 k-points, spin-polarised, light settings): 5 to 14 s each on 4 vCPUs (AMD EPYC).", "r²SCAN+U relaxation, 3 runs (spin-polarised): from 25 s (8 atoms, 440 k-points, 8 steps) to 3.6 min (32 atoms, 120 k-points, 7 steps) on 16 vCPUs (Intel Xeon), summing to 5.2 min.", "r²SCAN+U single point (8 atoms, 216 k-points, spin-polarised, light settings): 33 s on 4 vCPUs (AMD EPYC).", "r²SCAN+U single point, 5 runs (16 atoms, spin-polarised, light settings): from 6 s (108 k-points) to 24 s (120 k-points) on 16 vCPUs, summing to 56 s.", "r²SCAN+U single point with band energies, 3 runs (8 atoms, 1,280 k-points, spin-polarised): from 22 s (bands at 15 k-points) to 31 s (bands at 654 k-points) on 16 vCPUs (Intel Xeon), summing to 78 s.", "Together these used 3.9 vCPU-hours."]}}